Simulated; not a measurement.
{"formula": "SrCo2Sb2", "space_group": "I4/mmm", "property": "Mössbauer parameters", "of": {"nucleus": "121Sb"}, "method": {"name": "r²SCAN", "program": "dft", "known_error": "In our tests its isomer shifts missed 16 measured ones by 0.5 mm/s on average, and its quadrupole couplings missed 83 measured ones of various elements, three of them Sb's, by 10% in the median."}, "notes": ["The parameters are for atoms at rest. Velocities are for the γ ray of 37.13 keV. The coupling is eQVzz, for the ground level's tabulated quadrupole moment Q of −543 mb (Stone, IAEA, INDC(NDS)-0833, 2021).", "The hyperfine field rests on the calculated magnetic order, leaves out its orbital and dipolar parts, and isn't given as a value. At Sb in Pd₂MnSb it was 15% too large (Phys. Rev. C 13, OSTI 7362589).", "The isomer shift is against InSb, from the density at the nucleus by a straight line that is fitted to the measured shifts of 16 sites. In our tests that line put InSb itself at +0.47 mm/s, and not at zero. How well it ranks similar crystals hasn't been tested.", "Spin–orbit coupling is left out, which can move the gradients at and beside Sb. In our tests it moved some heavy elements' by next to nothing, and Bi's in Bi₂Se₃ by over half.", "The gradients are those of the magnetic state, whose order, uneven filling of the orbitals or slight distortion can give a site a gradient or an asymmetry that the structure's symmetry forbids.", "The remaining notes are on the crystal's structure and ground state.", "r²SCAN puts the magnetic metals Cr, Fe and Co too low in energy beside many of their compounds, so one that has been made can seem unstable, most of all where that element is among its competing phases.", "r²SCAN can give a metal moments that are too large, or that the real one lacks, and can choose the wrong order."], "values": {"sites": {"Sb": {"isomer_shift_mm_per_s": 1.39, "quadrupole_coupling_mm_per_s": -8.97, "Vzz_1e21_V_per_m2": 20.5, "asymmetry": 0, "Vzz_axis": "along c", "contact_hyperfine_field_T": null}}}, "structure": {"cell": {"a": 4.384, "c": 11.01}, "sites": [["Sr", "2a", 0, 0, 0], ["Co", "4d", 0, 0.5, 0.25], ["Sb", "4e", 0, 0, 0.3583]], "relaxed_in": "r²SCAN", "starting_structure": "a calculated one from the Alexandria database"}, "ground_state": {"method": "r²SCAN", "program": "dft", "energy_above_hull_meV_per_atom": 159, "magnetic_order": "ferromagnetic"}, "notes_on_the_results": {"notes": ["At Sb the calculation gives a contact hyperfine field of +15.3 T, counted as positive along the crystal's net spin moment.", "By Löwdin's projections, Sb's valence shell holds 1.54 s and 3.66 p electrons, of which the p orbital along the axis of Vzz holds 1.10 electrons, and the two across it 1.28 each on average. These counts move charge from anions to cations, so they compare only between sites with like neighbours, and to about 0.03 electron. In our tests an imbalance of under 0.2 electron followed the gradient poorly. In a few test crystals an s electron was worth about −19 mm/s of shift, and a p electron +1."]}, "run_times": {"this_property": ["r²SCAN single point with electric field gradients (5 atoms, 4,000 k-points, spin-polarised): 30 s on 16 vCPUs (AMD EPYC).", "r²SCAN single point with electric field gradients (5 atoms, 1,728 k-points, spin-polarised): 44 s on 4 vCPUs (AMD EPYC).", "r²SCAN single point (5 atoms, 864 k-points, spin-polarised): 53 s on 4 vCPUs (AMD EPYC).", "Together these used 14 vCPU-minutes."]}}